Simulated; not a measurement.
{"subject": "A step of wet etching: the Si–Sb bond of SiH₂(OH)–SbH₂, attacked in water by F⁻ with NH₄⁺, with 3 further water molecules", "context": "The cluster is a free molecule that stands for one site of antimony-doped silicon, with no lattice to hold it. The etchant is met in ammonium fluoride. Clusters and etchants are crossed systematically, so this needn't be a workable etch, and one step's rate isn't a film's etch rate.", "cluster_smiles": "O[SiH2:1][SbH2:2]", "etchant_smiles": "[F-:3].[NH4+]", "numbered_atoms": "1 is the centre, 2 leaves it, and 3 or an atom like it attacks. Protons on N, O, S and halogens are free to move, so the names are of the starting forms.", "total_charge": 0, "method": {"search": "A learned potential (OrbMol-v2), with a correction for the solvent that we fitted to DFT, searched at random for the complexes, intermediates and saddles, with protons passing directly or by way of the other molecules. It kept only paths on which the named etchant breaks the named bond, though a water may bind the centre too, and which leave the cluster's other bonds whole. So an attack by another of the molecules, on another bond or on a capping group may be faster. Most of that search ran on a quicker network that we taught to copy the potential, which then refined the lowest. All structures are closed shells, so no path by way of radicals, or of the solid's own electrons and holes, was searched.", "structures_and_vibrations": "B3LYP-D4 in PySCF, in a C-PCM continuum of water with SMD's radii (but at least 2 Å for metals), then converged the lowest candidates, followed each saddle downhill to both its ends by relaxations in short steps, and gave the vibrations, by differences of its forces. Its basis is def2-SVP on H to F, and def2-TZVP on heavier atoms without the main groups' f functions, with diffuse functions on N, chalcogens and halogens. Every structure, vibration and energy here is from DFT or beyond. ", "energies": "Final energies are single points by PySCF, in the def2-TZVPD basis with density fitting, in SMD's continuum of water at 25 °C, with SMD18's radii for Br and I and at least 2 Å for each metal. Elements past Kr have def2's scalar-relativistic core potentials, and there is no other relativity, no spin–orbit coupling and no counterpoise correction. The second continuum is C-PCM, with 1.2 times the van der Waals radii (1.32 Å for H, and at least 2.4 Å for metals) and no surface tensions. The values in a vacuum are on the same structures. There most ions with two or more negative charges don't bind their last electrons, which only the basis holds in. CCSD(T) is a composite estimate of its basis limit in a vacuum, with ωB97M-V's solvation energy added: Hartree–Fock in quadruple zeta, MP2's correlation extrapolated from triple and quadruple zeta (both by PySCF), and Psi4's DLPNO-CCSD(T) less its local MP2 in triple zeta, with its normal cut-offs, but for a tight one on pairs and looser ones on triples. The bases are jun-cc-pV(n+d)Z for H, B to F and Al to Cl, cc-pwCVnZ for the d block, and aug-cc-pwCVnZ less its highest diffuse shell for the heavier p block, with core potentials from Cu on. The d block's outer cores and the heavier p block's d shells are correlated, and other cores are frozen. On 14 small reactions of ours, the local approximation was 0.014 eV (0.6% of their mean size) from canonical CCSD(T) on average, and at most 0.04 eV (3%), and bound every complex a little too weakly.", "charges_and_bond_orders": "Charges, Wiberg's bond orders (both in intrinsic atomic orbitals) and frontier levels are ωB97M-V's in SMD. Atoms are numbered by their lines in that point's own structure, and angles are in degrees.", "free_energies": "A free energy adds to each method's energy the zero-point and thermal terms of a rigid rotor and harmonic oscillator, with Grimme's free-rotor entropy for soft modes, at 1 mol/L. Each state is the lowest arrangement that was found for it, with no symmetry number or entropy of conformers, so values are for one bond. Changes of conformer and of hydrogen bonds, the moves of protons away from an intermediate's centre or within the reactants' and products' complexes, and a metal's uptake of water are all taken to be fast.", "barriers_and_rates": "The barrier is the largest rise in free energy along the path, from the separate reactants, their complex, or any intermediate that is reached before that rise's top. B3LYP-D4, with estimated thermal terms, judges which minima off the path are so reached. But where such a minimum seemed deep enough to raise the barrier, and its way in lay within about 30 kJ/mol of that top, ωB97M-V at 25 °C settles it for all methods. Every method's barrier is along the path that is lowest by ωB97M-V, which needn't be its own lowest. Rates are Eyring's, with no tunnelling or recrossing. The continuum is that of pure water at 25 °C at every temperature, which is a rough stand-in for a hot or concentrated bath, and its own entropy is counted in the energy. Bringing molecules together costs a gas's entropy here, so a barrier from the separate reactants probably grows too fast with temperature, by roughly 15 kJ/mol in 100 K, and these rates give no reliable activation energy."}, "known_errors": "These calculations missed their check against measurements, in every method. On 31 measured rates of molecules in water, ωB97M-V's barriers are 13 kJ/mol (17%) off on average, which is over a hundredfold in rate. It orders 49 of 53 clearly different pairs of molecules' rates rightly, but its differences are about as far off as the measured ones are large. Against 19 etch rates of Si, Ge and their compounds, each taken as one site's barrier, it's 27 kJ/mol (30%) off, and orders only 16 of 21 clear pairs rightly, so it doesn't predict selectivities. Its 22 activation energies are 30 kJ/mol (51%) too low on average. No molecule tested an oxidation, fluoride's attack on Si, or any bond of Si or Ge but Si–O, and nothing tested HfO₂, ZrO₂, a low-k film or any III–V compound but AlN. In our own tests, three new searches in place of the one, with an earlier and less thorough way of following them up, moved 102 barriers by 4 kJ/mol (6%) on average, 13 of them by over 10, and by at most 26. Converging and vibrating the structures again in a triple-zeta basis on every atom moved 21 smaller cases' barriers by 1.2 kJ/mol (1.4%) on average, and by at most 4. The forces leave out the grid's response. Adding it, on a finer grid, moved 34 structures' free energies by 0.3 kJ/mol on average (0.4% of a typical barrier), and by at most 3.", "separate_reactants": {"about": "The zero of every level is the cluster alone at 1 mol/L, and the etchant together with its waters at 1 mol/L, each in the continuum. That leaves out the coming together of F⁻ and NH₄⁺ from a dilute bath, whose free energy is −6 kJ/mol by ωB97M-V at 1 mol/L, from three waters round each. The etchant's waters are arranged as in a further search, for forms with fewer hydrogen bonds, whose softer vibrations lower the free energy. ", "cluster": {"centre": "Si2", "centre's_charge": 0.86, "centre's_neighbours": [{"atoms": "Si2–Sb3", "group": "SbH₂, which leaves", "length_ang": 2.596, "bond_order": 0.99, "charge": 0.19}, {"atoms": "Si2–O1", "group": "OH", "length_ang": 1.67, "bond_order": 0.74, "charge": -0.91, "hydrogen_bonds_accepted": 0, "angle_from_the_leaving_atom": 115}, {"atoms": "Si2–H5", "group": "H", "length_ang": 1.489, "bond_order": 0.9, "charge": -0.18, "angle_from_the_leaving_atom": 109}, {"atoms": "Si2–H6", "group": "H", "length_ang": 1.483, "bond_order": 0.92, "charge": -0.16, "angle_from_the_leaving_atom": 111}], "highest_filled_eV": -8.729, "lowest_empty_eV": 1.001}, "etchant_with_its_waters": {"molecules": "F⁻ + NH₄⁺ + 3 H₂O", "highest_filled_eV": -11.274, "imaginary_modes_counted_as_real_per_cm": ["50i", "33i", "23i", "15i"]}}, "mechanism": "associative: the centre takes a new group, and the bond breaks afterwards", "lowest_path_found": [{"point": "the reactants' complex", "molecules": "SbSiH₅O + F⁻ + NH₄⁺ + 3 H₂O", "free_energy_at_25_C_kJ_per_mol": {"ωB97M-V": 34.4, "PBE0-D3(BJ)": 24.8, "r²SCAN-D4": 26.8, "LC-ωPBE-D3(BJ)": 35.0, "ωB97M-V in C-PCM": 30.7}, "energy_without_thermal_terms_by_ωB97M-V_kJ_per_mol": -45.2, "centre": "Si2", "centre's_charge": 0.87, "centre's_neighbours": [{"atoms": "Si2–Sb3", "group": "SbH₂, which leaves", "length_ang": 2.605, "bond_order": 0.96, "charge": 0.16}, {"atoms": "Si2–O1", "group": "OH", "length_ang": 1.654, "bond_order": 0.76, "charge": -0.92, "hydrogen_bonds_accepted": 1, "angle_from_the_leaving_atom": 113}, {"atoms": "Si2–H10", "group": "H", "length_ang": 1.489, "bond_order": 0.9, "charge": -0.18, "angle_from_the_leaving_atom": 111}, {"atoms": "Si2–H11", "group": "H", "length_ang": 1.486, "bond_order": 0.92, "charge": -0.17, "angle_from_the_leaving_atom": 108}]}, {"point": "saddle 1", "what": "Between the two ends of its descents, Si2–F4 forms.", "unstable_mode_per_cm": "6, which isn't imaginary", "that_mode_mostly_changes": ["Si2–F4"], "free_energy_at_25_C_kJ_per_mol": {"ωB97M-V": 52.1, "PBE0-D3(BJ)": 51.0, "r²SCAN-D4": 51.2, "LC-ωPBE-D3(BJ)": 53.4, "ωB97M-V in C-PCM": 43.7}, "energy_without_thermal_terms_by_ωB97M-V_kJ_per_mol": -21.5, "centre": "Si2", "centre's_charge": 0.88, "centre's_neighbours": [{"atoms": "Si2–Sb3", "group": "SbH₂, which leaves", "length_ang": 2.596, "bond_order": 0.96, "charge": 0.15}, {"atoms": "Si2–O1", "group": "OH", "length_ang": 1.704, "bond_order": 0.67, "charge": -0.94, "hydrogen_bonds_accepted": 0, "angle_from_the_leaving_atom": 107}, {"atoms": "Si2–F4", "group": "F", "length_ang": 2.43, "bond_order": 0.14, "charge": -0.68, "hydrogen_bonds_accepted": 2, "angle_from_the_leaving_atom": 77}, {"atoms": "Si2–H10", "group": "H", "length_ang": 1.477, "bond_order": 0.92, "charge": -0.17, "angle_from_the_leaving_atom": 115}, {"atoms": "Si2–H11", "group": "H", "length_ang": 1.483, "bond_order": 0.9, "charge": -0.19, "angle_from_the_leaving_atom": 116}]}, {"point": "intermediate 1", "what": "an adduct", "molecules": "SbSiH₅OF⁻ + NH₄⁺ + 3 H₂O", "free_energy_at_25_C_kJ_per_mol": {"ωB97M-V": 30.7, "PBE0-D3(BJ)": 30.3, "r²SCAN-D4": 30.0, "LC-ωPBE-D3(BJ)": 41.2, "ωB97M-V in C-PCM": 18.4}, "energy_without_thermal_terms_by_ωB97M-V_kJ_per_mol": -48.4, "centre": "Si2", "centre's_charge": 1.13, "centre's_neighbours": [{"atoms": "Si2–Sb3", "group": "SbH₂, which leaves", "length_ang": 2.86, "bond_order": 0.65, "charge": -0.2}, {"atoms": "Si2–O1", "group": "OH", "length_ang": 1.694, "bond_order": 0.69, "charge": -0.88, "hydrogen_bonds_accepted": 1, "angle_from_the_leaving_atom": 92}, {"atoms": "Si2–F4", "group": "F", "length_ang": 1.745, "bond_order": 0.42, "charge": -0.64, "hydrogen_bonds_accepted": 1, "angle_from_the_leaving_atom": 177}, {"atoms": "Si2–H10", "group": "H", "length_ang": 1.482, "bond_order": 0.87, "charge": -0.2, "angle_from_the_leaving_atom": 89}, {"atoms": "Si2–H11", "group": "H", "length_ang": 1.483, "bond_order": 0.86, "charge": -0.22, "angle_from_the_leaving_atom": 85}]}, {"point": "saddle 2", "what": "Between the two ends of its descents, Si2–Sb3 breaks.", "unstable_mode_per_cm": "38i", "that_mode_mostly_changes": ["Si2–Sb3"], "free_energy_at_25_C_kJ_per_mol": {"ωB97M-V": 25.5, "PBE0-D3(BJ)": 31.1, "r²SCAN-D4": 31.6, "LC-ωPBE-D3(BJ)": 41.3, "ωB97M-V in C-PCM": 10.4}, "energy_without_thermal_terms_by_ωB97M-V_kJ_per_mol": -46.9, "note": "By ωB97M-V, with the thermal terms, it lies under a neighbouring minimum, and so is no barrier from that side.", "centre": "Si2", "centre's_charge": 1.39, "centre's_neighbours": [{"atoms": "Si2–Sb3", "group": "SbH₂, which leaves", "length_ang": 3.611, "bond_order": 0.17, "charge": -0.53}, {"atoms": "Si2–O1", "group": "OH", "length_ang": 1.657, "bond_order": 0.72, "charge": -0.89, "hydrogen_bonds_accepted": 1, "angle_from_the_leaving_atom": 76}, {"atoms": "Si2–F4", "group": "F", "length_ang": 1.64, "bond_order": 0.58, "charge": -0.6, "hydrogen_bonds_accepted": 0, "angle_from_the_leaving_atom": 174}, {"atoms": "Si2–H10", "group": "H", "length_ang": 1.472, "bond_order": 0.88, "charge": -0.18, "angle_from_the_leaving_atom": 81}, {"atoms": "Si2–H11", "group": "H", "length_ang": 1.47, "bond_order": 0.87, "charge": -0.2, "angle_from_the_leaving_atom": 74}]}, {"point": "intermediate 2", "what": "an intermediate with the bond broken and a new group on the centre", "molecules": "SiH₃OF + SbH₂⁻ + NH₄⁺ + 3 H₂O", "free_energy_at_25_C_kJ_per_mol": {"ωB97M-V": 15.5, "PBE0-D3(BJ)": 19.7, "r²SCAN-D4": 16.8, "LC-ωPBE-D3(BJ)": 29.8, "ωB97M-V in C-PCM": 0.4}, "energy_without_thermal_terms_by_ωB97M-V_kJ_per_mol": -50.0, "centre": "Si2", "centre's_charge": 1.44, "centre's_neighbours": [{"atoms": "Si2–Sb3", "group": "SbH₂, which leaves", "length_ang": 4.405, "bond_order": 0, "charge": -0.53}, {"atoms": "Si2–O1", "group": "OH", "length_ang": 1.638, "bond_order": 0.78, "charge": -0.88, "hydrogen_bonds_accepted": 2, "angle_from_the_leaving_atom": 44}, {"atoms": "Si2–F4", "group": "F", "length_ang": 1.626, "bond_order": 0.61, "charge": -0.6, "hydrogen_bonds_accepted": 0, "angle_from_the_leaving_atom": 99}, {"atoms": "Si2–H10", "group": "H", "length_ang": 1.472, "bond_order": 0.9, "charge": -0.18, "angle_from_the_leaving_atom": 149}, {"atoms": "Si2–H11", "group": "H", "length_ang": 1.474, "bond_order": 0.88, "charge": -0.19, "angle_from_the_leaving_atom": 74}], "imaginary_modes_counted_as_real_per_cm": ["40i", "14i"]}, {"point": "saddle 3", "what": "Between the two ends of its descents, H9 moves from O1 to Sb3.", "unstable_mode_per_cm": "1252i", "that_mode_mostly_changes": ["O1–H9", "Sb3–H9"], "free_energy_at_25_C_kJ_per_mol": {"ωB97M-V": 34.7, "PBE0-D3(BJ)": 32.4, "r²SCAN-D4": 21.9, "LC-ωPBE-D3(BJ)": 45.0, "ωB97M-V in C-PCM": 18.9}, "energy_without_thermal_terms_by_ωB97M-V_kJ_per_mol": -24.8, "centre": "Si2", "centre's_charge": 1.43, "centre's_neighbours": [{"atoms": "Si2–Sb3", "group": "SbH₃, which leaves", "length_ang": 4.294, "bond_order": 0, "charge": -0.24}, {"atoms": "Si2–O1", "group": "O", "length_ang": 1.613, "bond_order": 0.86, "charge": -0.96, "hydrogen_bonds_accepted": 3, "angle_from_the_leaving_atom": 41}, {"atoms": "Si2–F4", "group": "F", "length_ang": 1.637, "bond_order": 0.59, "charge": -0.61, "hydrogen_bonds_accepted": 0, "angle_from_the_leaving_atom": 111}, {"atoms": "Si2–H10", "group": "H", "length_ang": 1.479, "bond_order": 0.88, "charge": -0.21, "angle_from_the_leaving_atom": 141}, {"atoms": "Si2–H11", "group": "H", "length_ang": 1.48, "bond_order": 0.87, "charge": -0.21, "angle_from_the_leaving_atom": 72}], "other_changing_bonds": [{"atoms": "O1–H9", "length_ang": 1.273, "bond_order": 0.36}, {"atoms": "Sb3–H9", "length_ang": 1.991, "bond_order": 0.57}]}, {"point": "the products' complex", "molecules": "SiH₂OF⁻ + SbH₃ + NH₄⁺ + 3 H₂O", "free_energy_at_25_C_kJ_per_mol": {"ωB97M-V": -37.7, "PBE0-D3(BJ)": -26.5, "r²SCAN-D4": -36.8, "LC-ωPBE-D3(BJ)": -28.4, "ωB97M-V in C-PCM": -41.9}, "energy_without_thermal_terms_by_ωB97M-V_kJ_per_mol": -93.8, "centre": "Si2", "centre's_charge": 1.41, "centre's_neighbours": [{"atoms": "Si2–Sb3", "group": "SbH₃, which leaves", "length_ang": 4.262, "bond_order": 0, "charge": 0.34}, {"atoms": "Si2–O1", "group": "O", "length_ang": 1.589, "bond_order": 0.96, "charge": -1.04, "hydrogen_bonds_accepted": 3}, {"atoms": "Si2–F4", "group": "F", "length_ang": 1.647, "bond_order": 0.57, "charge": -0.61, "hydrogen_bonds_accepted": 0}, {"atoms": "Si2–H10", "group": "H", "length_ang": 1.486, "bond_order": 0.85, "charge": -0.23}, {"atoms": "Si2–H11", "group": "H", "length_ang": 1.485, "bond_order": 0.85, "charge": -0.23}]}], "barrier": {"at_25_C_kJ_per_mol": {"ωB97M-V": 52.1, "PBE0-D3(BJ)": 51.0, "r²SCAN-D4": 51.2, "LC-ωPBE-D3(BJ)": 53.4, "ωB97M-V in C-PCM": 43.7}, "range_over_the_methods_kJ_per_mol": 9.7, "that_range_as_percent_of_ωB97M-V's_barrier": 19, "by_ωB97M-V_it_runs": "from the separate reactants to saddle 1", "its_parts_by_ωB97M-V_kJ_per_mol": {"energy_in_a_vacuum": -88.1, "the_continuum": 66.5, "zero_point_energy": 11.9, "thermal_enthalpy": -5.1, "minus_T_times_entropy": 66.8}, "the_same_rise_by_the_structures'_B3LYP-D4_kJ_per_mol": 56.2}, "rates": [{"celsius": 25, "barrier_by_ωB97M-V_kJ_per_mol": 52.1, "log10_of_the_rate_per_second_with_1_mol_per_L_of_etchant_with_its_parts_together": {"ωB97M-V": 3.7, "PBE0-D3(BJ)": 3.9, "r²SCAN-D4": 3.8, "LC-ωPBE-D3(BJ)": 3.4, "ωB97M-V in C-PCM": 5.1}}, {"celsius": 80, "barrier_by_ωB97M-V_kJ_per_mol": 63.9, "log10_of_the_rate_per_second_with_1_mol_per_L_of_etchant_with_its_parts_together": {"ωB97M-V": 3.4, "PBE0-D3(BJ)": 3.6, "r²SCAN-D4": 3.5, "LC-ωPBE-D3(BJ)": 3.2, "ωB97M-V in C-PCM": 4.7}}], "net_reaction": {"about": "That bond's reaction with the neutral reagent, between separate molecules in the continuum with no explicit water, each at 1 mol/L but for water, which is pure. Against eight measured equilibria, ωB97M-V's net reactions are 28 kJ/mol (109%) too favourable for the four in which HF replaces a borate's OH, and 6 (47%) off on average for the rest. Against the NBS tables (Wagman et al., J. Phys. Chem. Ref. Data 11, Suppl. 2, 1982), ωB97M-V in SMD hydrates a lone HF 14 kJ/mol (43%) too weakly, and a water 4 kJ/mol (16%) too strongly, which by itself makes the side with HF too high.", "smiles": "F + O[SiH2][SbH2] >> O[SiH2]F + [SbH3]", "free_energy_at_25_C_kJ_per_mol": {"ωB97M-V": -119.9, "PBE0-D3(BJ)": -100.8, "r²SCAN-D4": -116.6, "LC-ωPBE-D3(BJ)": -110.1, "CCSD(T)": -115.3, "ωB97M-V in C-PCM": -121.6}, "energy_without_thermal_terms_by_ωB97M-V_kJ_per_mol": -111.7}, "other_saddles_or_held_points": {"about": "These are the structures' own B3LYP-D4 energies, with no thermal terms, above the reactants' complex. None is on the paths above.", "list": [{"between": ["the products' complex", "a side reaction's product"], "is_a_saddle": true, "energy_kJ_per_mol": 17.8, "changing_bonds_ang": ["Si–F 3.15"]}, {"between": ["the products' complex", "an intermediate with the bond broken and a new group on the centre"], "is_a_saddle": true, "energy_kJ_per_mol": 54.4, "changing_bonds_ang": ["Sb–H 2.01", "O–H 1.26"]}]}, "starts_in_the_search": 9000, "doubts": ["Some of these results are doubtful; see the notes after them."], "series": ["SiH₂(OH) bound to a dopant, in which what changes is the group that leaves", "SiH₂(OH)–SbH₂ with each etchant"], "structures_ang": {"the separate cluster": ["O -0.702 0.194 1.533", "Si -0.836 0.371 -0.122", "Sb 1.322 -0.188 -1.454", "H -0.374 -0.653 1.872", "H -1.944 -0.478 -0.640", "H -1.207 1.795 -0.306", "H 2.279 0.631 -0.284", "H 1.463 -1.673 -0.599"], "the reactants' complex": ["O 0.235 1.791 -0.743", "Si -0.289 2.625 0.586", "Sb -0.293 1.167 2.745", "F -1.195 0.004 -1.791", "N -1.282 -1.653 0.259", "O 1.421 -1.776 1.099", "O 2.305 -0.089 -0.859", "O 0.816 -1.239 -2.924", "H -0.377 1.098 -1.163", "H -1.634 3.209 0.326", "H 0.677 3.736 0.789", "H -0.961 2.493 3.616", "H -1.862 0.555 2.393", "H -0.297 -1.751 0.605", "H -1.295 -0.998 -0.576", "H -1.860 -1.262 1.010", "H -1.651 -2.571 -0.005", "H 1.460 -1.293 1.940", "H 1.803 -1.149 0.430", "H 1.692 0.671 -0.741", "H 1.913 -0.564 -1.630", "H 0.671 -2.192 -2.822", "H 0.003 -0.809 -2.544"], "saddle 1": ["O 2.531 0.150 3.448", "Si 1.686 0.702 2.075", "Sb -0.095 -1.103 1.522", "F 0.685 1.507 0.012", "N -0.398 -1.677 -2.305", "O 1.679 0.126 -1.890", "O -2.705 -0.403 -1.334", "O -1.726 2.028 -0.648", "H 1.994 -0.043 4.231", "H 2.817 0.765 1.126", "H 1.152 2.032 2.458", "H -0.165 -1.666 3.153", "H -1.393 -0.018 1.812", "H -1.276 -1.221 -1.951", "H -0.499 -1.901 -3.301", "H 0.419 -1.026 -2.164", "H -0.234 -2.544 -1.783", "H 1.326 0.684 -1.130", "H 2.484 -0.290 -1.548", "H -2.385 0.495 -1.048", "H -2.943 -0.853 -0.508", "H -0.783 1.847 -0.350", "H -2.170 2.409 0.124"], "intermediate 1": ["O 0.469 -0.065 2.064", "Si -0.546 1.189 1.546", "Sb 1.661 2.971 1.184", "F -1.910 0.108 1.674", "N 1.361 -0.313 -1.572", "O -2.112 -1.626 -0.410", "O 0.554 -2.246 0.330", "O -1.276 -0.076 -2.544", "H 1.393 0.213 2.161", "H -1.106 2.134 2.540", "H -0.808 1.417 0.105", "H 2.718 2.377 2.418", "H 2.483 2.016 -0.002", "H 1.716 0.514 -1.072", "H 1.203 -1.093 -0.889", "H 2.041 -0.595 -2.285", "H -2.190 -1.036 0.372", "H -2.922 -2.158 -0.425", "H -1.672 -0.611 -1.815", "H 0.548 -1.575 1.050", "H -0.380 -2.257 0.030", "H -1.661 0.808 -2.442", "H 0.438 -0.098 -2.017"], "saddle 2": ["O -0.647 1.364 1.284", "Si -0.919 1.980 -0.230", "Sb 2.581 2.615 0.389", "F -2.481 1.533 -0.452", "N 1.456 -1.305 -0.004", "O -2.368 -1.492 -0.793", "O -0.931 -1.358 1.585", "O -0.093 -1.504 -2.346", "H 0.288 1.538 1.537", "H -0.928 3.450 -0.293", "H -0.193 1.317 -1.323", "H 3.067 2.373 2.034", "H 3.222 1.060 -0.032", "H 1.891 -0.373 0.111", "H 0.986 -1.364 -0.940", "H 0.728 -1.442 0.726", "H -2.769 -0.608 -0.829", "H -1.944 -1.528 0.095", "H -0.062 -0.678 -2.852", "H -0.923 -0.377 1.663", "H -1.181 -1.700 2.457", "H -0.958 -1.475 -1.863", "H 2.179 -2.027 0.077"], "intermediate 2": ["O -0.755 0.420 -1.252", "Si -1.415 0.618 -2.738", "Sb 1.834 -1.826 -1.043", "F -2.494 -0.567 -3.012", "N 1.842 0.553 1.979", "O -2.120 -0.008 1.173", "O -0.082 -1.472 2.300", "O 0.388 2.395 0.413", "H 0.001 -0.273 -1.175", "H -2.169 1.882 -2.743", "H -0.408 0.500 -3.808", "H 1.020 -2.954 -0.008", "H 1.455 -2.805 -2.419", "H 2.636 0.175 1.450", "H 1.154 -0.220 2.165", "H 1.368 1.295 1.410", "H 2.181 0.948 2.862", "H -1.729 0.156 0.288", "H -2.927 -0.517 1.000", "H -0.864 -0.997 1.922", "H 0.190 -2.082 1.592", "H 0.930 2.992 -0.125", "H -0.036 1.788 -0.231"], "saddle 3": ["O -0.716 0.435 -1.229", "Si -1.458 0.636 -2.647", "Sb 1.741 -1.698 -0.986", "F -2.858 -0.212 -2.674", "N 1.789 0.627 2.064", "O -2.075 -0.173 1.058", "O -0.063 -1.459 2.379", "O 0.468 2.351 0.288", "H 0.220 -0.425 -1.164", "H -1.865 2.041 -2.870", "H -0.667 0.098 -3.776", "H 0.799 -2.948 -0.251", "H 1.532 -2.424 -2.539", "H 2.657 0.271 1.649", "H 1.127 -0.175 2.223", "H 1.344 1.314 1.405", "H 2.005 1.085 2.955", "H -1.635 0.050 0.200", "H -2.822 -0.743 0.818", "H -0.836 -1.048 1.913", "H 0.226 -2.170 1.785", "H 1.065 2.861 -0.280", "H 0.022 1.707 -0.320"], "the products' complex": ["O -1.102 0.051 -0.628", "Si -1.538 -0.652 -1.985", "Sb 2.385 -1.725 -0.707", "F -3.124 -0.356 -2.312", "N -0.490 -0.979 1.758", "O 1.371 1.114 2.279", "O -2.592 1.819 0.753", "O 0.907 1.760 -0.337", "H 1.500 -1.537 -2.169", "H -1.468 -2.136 -1.945", "H -0.835 -0.131 -3.186", "H 3.608 -2.622 -1.521", "H 3.230 -0.254 -0.985", "H -0.036 -1.896 1.707", "H 0.187 -0.274 2.122", "H -0.787 -0.659 0.780", "H -1.303 -1.038 2.379", "H 1.243 1.433 1.348", "H -2.058 1.179 0.211", "H -1.979 2.543 0.947", "H 1.053 1.838 2.840", "H 1.663 1.411 -0.833", "H 0.163 1.113 -0.515"]}, "notes_on_the_results": {"doubts": ["For saddle 1: the surface is so flat that the vibrations don't confirm it as a saddle."]}, "run_times": ["search by a learned potential (OrbMol-v2) plus a model of solvation, 2 runs (15 to 23 atoms): 397 to 1,237 s each on 16 vCPUs (AMD EPYC).", "convergence of saddles, with the descents to their ends, by B3LYP-D4 in C-PCM water, in PySCF, 15 runs (23 atoms): 136 to 1,491 s each on 8 vCPUs (AMD EPYC, Intel Xeon).", "relaxation of the lowest candidates by B3LYP-D4 in C-PCM water, in PySCF, 7 runs (23 atoms): 37 to 671 s each on 8 vCPUs (AMD EPYC, Intel Xeon).", "vibrations by B3LYP-D4 in C-PCM water, in PySCF, 7 runs (23 atoms): 418 to 702 s each on 16 vCPUs (AMD EPYC, Intel Xeon).", "def2-TZVPD single points in PySCF, in four functionals in SMD water, and in ωB97M-V also in C-PCM and a vacuum, 14 runs (2 to 23 atoms): 11 to 533 s each on 4 vCPUs (AMD EPYC, Intel Xeon).", "search by a learned potential (OrbMol-v2) plus a model of solvation, 4 runs (2 to 8 atoms): 11 to 99 s each on 4 vCPUs (AMD EPYC).", "relaxation of the lowest candidates by B3LYP-D4 in C-PCM water, in PySCF, 5 runs (2 to 15 atoms): 12 to 152 s each on 4 vCPUs (AMD EPYC, Intel Xeon).", "vibrations by B3LYP-D4 in C-PCM water, in PySCF, 5 runs (2 to 15 atoms): 7 to 250 s each on 4 vCPUs (AMD EPYC)."]}